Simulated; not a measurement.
{"formula": "V6AuAl", "space_group": "Pm-3", "property": "altermagnetism and spin splitting", "method": {"name": "r²SCAN", "program": "dft", "known_error": "Its classing of a given order agreed with a second analysis for all 137 antiferromagnets in our tests, so it is as sure as the calculated order and structure."}, "notes": ["The values leave out spin–orbit coupling.", "The remaining notes are on the crystal's structure and ground state.", "r²SCAN can give a metal moments that are too large, or that the real one lacks, and can choose the wrong order."], "caution": "The crystal's structure or ground state is in some doubt; see the notes after the results.", "structure": {"cell": {"a": 4.85}, "sites": [["V", "6f", 0.2521, 0, 0.5], ["Au", "1a", 0, 0, 0], ["Al", "1b", 0.5, 0.5, 0.5]], "relaxed_in": "r²SCAN", "starting_structure": "a calculated one from the Open Quantum Materials Database"}, "values": {"is_altermagnet": false, "largest_spin_moment_within_a_sphere_μB": 1.03}, "ground_state": {"method": "r²SCAN", "program": "dft", "energy_above_hull_meV_per_atom": 39, "magnetic_order": "antiferromagnetic"}, "notes_on_the_results": {"notes": ["In the calculated order, spins are opposed in all of the V–V pairs at 2.41 Å and in all at 2.45 Å. The real crystal's pattern can be another.", "It isn't an altermagnet, since an inversion takes one spin's atoms to the other's, which makes the two spins' bands the same at every k-point. None of the orders that were searched is one.", "The remaining notes are on the crystal's structure and ground state.", "In its magnetic order, a distortion strains the crystal by up to 1.0% and shifts atoms by up to 0.03 Å, which is averaged out in the structure that is given."]}}